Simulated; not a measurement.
{"formula": "C16H28N2NiO8", "space_group": "P-1", "property": "relaxed structure and formation energy", "method": {"name": "r²SCAN+rVV10", "program": "dft", "known_error": "On molecular and organic crystals with hydrogen in our tests, none with a Hubbard U, it put 14 formation energies 0.1 eV per atom below their measured enthalpies, and made volumes 5% too small, on average. Its competing phases and elements may have used any of our builds. Put on one zero, their energies agreed within 0.13 meV per atom in nine of ten, but about one magnetic run in fifty ended in another state."}, "notes": ["The hull is built from a list of measured and predicted phases of these elements, in the same method. Most of those were relaxed by a learned potential and then loosely by DFT, which in a few left the potential's cell as it was.", "In our tests the cohesive energies of 22 transition metals missed by 0.4 eV per atom on average, and a compound carries its elements' errors in proportion.", "The formation energy leaves out zero-point energy, which matters with so much hydrogen.", "The cohesive energy is relative to free atoms, and not to free molecules.", "An organic compound can lie far above the hull and still keep, since its bonds change only over high barriers.", "The groups are judged by their atoms' distances, and leave out bonds to metals.", "A label such as H1 counts that element's sites, in the structure's order.", "The formation energy is relative to N₂ molecules, H₂ molecules, ferromagnetic fcc Ni, graphite and O₂ molecules.", "Our list of phases has no other structure of this formula, so none was compared.", "Without a U, the gap in r²SCAN+rVV10 of a compound with moments on an open d shell can be several times too narrow.", "r²SCAN+rVV10 can choose the wrong magnetic order, or give one to a crystal that really has none."], "caution": "Some of these results are doubtful; see the notes after them.", "values": {"formation_energy_eV_per_atom": -0.361, "energy_above_hull_meV_per_atom": 195, "cohesive_energy_eV_per_atom": 4.47, "band_gap_eV": 1.89, "gap_is_direct": false, "least_direct_gap_eV": 2.74, "density_g_per_cm3": 1.72, "volume_Å3_per_atom": 7.65, "magnetic_order": "ferromagnetic", "kind_of_order_is_decided_in_this_method": false, "net_moment_μB_per_formula_unit": 2.0, "covalent_groups_of_non_metals_per_formula_unit": {"C16H28N2O8": 1}, "dimensions_of_bonding": 0, "is_polar": false, "nearest_neighbours_Å": {"H–C": 1.09, "C–O": 1.24, "N–C": 1.48, "Ni–O": 2.0}, "neighbours": {"N": "3 C (1 at 1.48 and 2 at 1.49 Å) and 1 Ni at 2.09 Å", "H1, H2, H3, H4, H5, H6, H7, H8, H9, H10, H11, H12, H13 and H14": "1 C at 1.09 to 1.10 Å", "Ni": "4 O (2 at 2.00 and 2 at 2.35 Å) and 2 N at 2.09 Å [NiO₄N₂ octahedron, uneven bonds, angles 81 to 99°]", "C1, C4, C7 and C8": "2 H at 1.09 to 1.10 Å (108 to 109° apart), 1 O at 1.42 to 1.44 Å and 1 C at 1.50 to 1.51 Å (O–C–C 107 to 115°)", "C2, C3 and C5": "2 H at 1.09 to 1.10 Å (107 to 109° apart), 1 N at 1.48 to 1.49 Å and 1 C at 1.50 to 1.52 Å (N–C–C 111 to 115°)", "C6": "2 O at 1.24 and 1.28 Å (125° apart) and 1 C at 1.52 Å", "O1": "2 C at 1.42 and 1.43 Å (114° apart)", "O2": "2 C at 1.44 Å (111° apart) and 1 Ni at 2.35 Å", "O3": "1 C at 1.28 Å and 1 Ni at 2.00 Å (C–O–Ni 115°)", "O4": "1 C at 1.24 Å"}, "lowest_mixture_of_other_formulas": [{"formula": "H2O", "space_group": "R-3", "share_of_atoms": 0.327, "formation_energy_eV_per_atom": -1.067, "structure_is_from": "the Materials Project"}, {"formula": "C", "share_of_atoms": 0.264}, {"formula": "NH3·H2O", "space_group": "Pbca", "share_of_atoms": 0.255, "formation_energy_eV_per_atom": -0.675}, {"formula": "CH4", "space_group": "I-43m", "share_of_atoms": 0.136, "formation_energy_eV_per_atom": -0.258, "structure_is_from": "the Materials Project"}, {"formula": "Ni", "share_of_atoms": 0.018}], "energy_above_that_mixture_meV_per_atom": 195}, "structure": {"cell": {"a": 6.858, "b": 7.375, "c": 9, "alpha": 80.43, "beta": 69.6, "gamma": 87.06}, "sites": [["N", "2i", 0.0576, 0.107, 0.182], ["H", "2i", 0.0302, 0.3911, 0.1099], ["H", "2i", 0.0706, 0.4951, 0.6293], ["H", "2i", 0.1434, 0.7391, 0.1942], ["H", "2i", 0.1472, 0.7653, 0.6269], ["H", "2i", 0.1915, 0.053, 0.363], ["H", "2i", 0.2035, 0.9963, 0.6209], ["H", "2i", 0.2331, 0.332, 0.19], ["H", "2i", 0.2764, 0.7243, 0.3325], ["H", "2i", 0.2707, 0.4285, 0.4599], ["H", "2i", 0.355, 0.0166, 0.1709], ["H", "2i", 0.3805, 0.4328, 0.9015], ["H", "2i", 0.3988, 0.1978, 0.6356], ["H", "2i", 0.4075, 0.43, 0.6649], ["H", "2i", 0.4241, 0.1918, 0.9389], ["Ni", "1a", 0, 0, 0], ["C", "2i", 0.1494, 0.7936, 0.2981], ["C", "2i", 0.1514, 0.867, 0.7012], ["C", "2i", 0.154, 0.2926, 0.1132], ["C", "2i", 0.1669, 0.3804, 0.5819], ["C", "2i", 0.1966, 0.9966, 0.2566], ["C", "2i", 0.3074, 0.8113, 0.7865], ["C", "2i", 0.304, 0.3149, 0.6796], ["C", "2i", 0.3046, 0.2976, 0.9456], ["O", "2i", 0.0407, 0.2419, 0.5693], ["O", "2i", 0.185, 0.2684, 0.848], ["O", "2i", 0.2668, 0.864, 0.9231], ["O", "2i", 0.4637, 0.7249, 0.7189]], "relaxed_in": "r²SCAN+rVV10", "before_relaxation": {"source": "a measured one from the Crystallography Open Database", "space_group": "P-1", "cell": {"a": 6.932, "b": 7.499, "c": 9.075, "alpha": 80.52, "beta": 70.07, "gamma": 87.21}, "sites": [["N", "2i", 0.0586, 0.1063, 0.1797], ["H", "2i", 0.049, 0.3794, 0.1092], ["H", "2i", 0.0805, 0.4699, 0.6315], ["H", "2i", 0.1338, 0.7519, 0.2053], ["H", "2i", 0.1387, 0.7678, 0.6457], ["H", "2i", 0.1827, 0.0439, 0.3553], ["H", "2i", 0.196, 0.9762, 0.6296], ["H", "2i", 0.2294, 0.3214, 0.1798], ["H", "2i", 0.2564, 0.7312, 0.3283], ["H", "2i", 0.2583, 0.4256, 0.4759], ["H", "2i", 0.3377, 0.0136, 0.1851], ["H", "2i", 0.3793, 0.4095, 0.907], ["H", "2i", 0.3826, 0.2018, 0.6437], ["H", "2i", 0.4058, 0.4057, 0.6671], ["H", "2i", 0.4087, 0.1946, 0.9439], ["Ni", "1a", 0, 0, 0], ["C", "2i", 0.1444, 0.7972, 0.2988], ["C", "2i", 0.1475, 0.8638, 0.706], ["C", "2i", 0.1568, 0.2883, 0.1111], ["C", "2i", 0.1702, 0.3728, 0.584], ["C", "2i", 0.1936, 0.9968, 0.2571], ["C", "2i", 0.301, 0.8086, 0.7928], ["C", "2i", 0.3052, 0.3093, 0.6816], ["C", "2i", 0.3062, 0.2917, 0.9459], ["O", "2i", 0.045, 0.2354, 0.5717], ["O", "2i", 0.1872, 0.2641, 0.8483], ["O", "2i", 0.2614, 0.8641, 0.9264], ["O", "2i", 0.4523, 0.7211, 0.7288]]}}, "measured": ["Measured at 123 K: a = 6.932 Å, b = 7.499 Å, c = 9.075 Å, α = 80.52°, β = 70.07° and γ = 87.21° (Duriska and Batten, Acta Crystallographica E, 2006; COD 2210886). The relaxed volume is 3.8% smaller. In the measured cell, the relaxed fractional coordinates put every atom but H within 0.10 Å of its measured place, and every H within 0.20 Å. A measured place of H is often rough, above all where it was found with X-rays, which hardly see H and put it too near the atom that it is bonded to."], "notes_on_the_results": {"notes": ["DFT reaches this structure both by itself and after a learned potential has taken the relaxation's first steps. No distortion of lower symmetry was looked for, except any that an order of spins or orbitals brings, so the crystal may be unstable against one.", "The lowest orders that were compared lie within 1 meV per magnetic atom of each other, so in this method the crystal would order only below about 10 K, if at all, unless other pairs of spins couple more strongly.", "The strongest bonds, judged by their lengths, form separate NiC₁₆O₈N₂H₂₈ groups, and the shortest contact between those is H–H at 2.08 Å. Between atoms other than H it is C–O at 3.17 Å.", "The magnetic order is undecided, since the lowest states are too close to rank with confidence.", "The band gap runs from the top of the valence bands at the zone-boundary point k = (0, 0.5, 0.5) in the majority spin to the bottom of the conduction bands at the zone-boundary point k = (0.5, −0.5, 0) in the other. The least direct gap within one spin lies at the zone-boundary point k = (0, 0.5, 0.5). Here k is in the reciprocal axes of the conventional cell."]}, "run_times": {"relaxation_and_ground_state": ["The learned potential PET-OMat, first guess at the structure, which DFT may not use (55 atoms): 36 s on 4 vCPUs (AMD EPYC).", "r²SCAN+rVV10 single point, 18 runs: from 6 s (55 atoms, 18 k-points, light settings) to 76 s (55 atoms, 96 k-points, spin-polarised) on 16 vCPUs, summing to 5.5 min.", "r²SCAN+rVV10 relaxation, 9 runs: from 10 s (55 atoms, 96 k-points, 2 steps) to 2.2 min (55 atoms, 96 k-points, spin-polarised, 2 steps) on 16 vCPUs, summing to 7.1 min.", "r²SCAN+rVV10 single point with band energies, 2 runs (55 atoms, 96 k-points, spin-polarised): 24 s (bands at 47 k-points) and 33 s (bands at 104 k-points) on 16 vCPUs (AMD EPYC).", "Together these used 3.7 vCPU-hours."]}}